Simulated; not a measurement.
{"formula": "Cu2NiGeO4", "space_group": "P2/m", "property": "electric field gradients and quadrupole couplings", "method": {"name": "r²SCAN+U (U = 2.4 eV on Ni)", "program": "our DFT code", "known_error": "In our tests on 74 crystals, none a known magnet or with a U, 83 quadrupole couplings lay typically 10% from the measured ones, but small ones can be far off, and in four salts with nearly degenerate d orbitals Fe's Mössbauer splittings were mostly 1.6 to 3 times too large."}, "notes": ["The gradients are for atoms at rest. Vzz is the tensor's principal value of largest size. A coupling is the size of eQVzz/h, for the isotope's tabulated quadrupole moment Q (Stone, IAEA, INDC(NDS)-0833, 2021). A site's number counts its element's sites in the structure's order.", "The gradient at Ni is less sure than the known error says. In our repeats of gradients over 0.3 × 10²¹ V/m² that passed our other checks, our DFT code's and VASP's sizes differed by over a quarter at 17 of 48 sites of Ni and 12 of 44 of Ir, against 4% of all others.", "The gradients are those of the magnetic state, whose order, uneven filling of the orbitals or slight distortion can give a site a gradient or an asymmetry that the structure's symmetry forbids. Where it makes a site's atoms differ, the largest is given. An NQR line leaves out the hyperfine field of that order, which would split it.", "The remaining notes are on the crystal's structure and ground state.", "r²SCAN binds monovalent Cu in oxides too weakly against divalent Cu and the metal, by about 0.1 eV for each Cu atom in our test against measurement. So it makes Cu₂O unstable against CuO and Cu, though the real one is stable.", "In our tests on oxides of divalent Mn or Ni, the gap in r²SCAN with a U was mostly too narrow, by up to 1.8 eV.", "r²SCAN+U can choose the wrong magnetic order, or give one to a crystal that really has none."], "caution": "Some of these results are doubtful; see the notes after them.", "values": {"sites": {"Cu1": {"Vzz_1e21_V_per_m2": -7.66, "asymmetry": 0.42, "Vzz_axis": "towards a neighbouring O", "isotope": "63Cu", "quadrupole_coupling_size_MHz": 40.8, "highest_NQR_line_MHz": 21.0}, "Cu2": {"Vzz_1e21_V_per_m2": -7.72, "asymmetry": 0.34, "Vzz_axis": "towards a neighbouring O", "isotope": "63Cu", "quadrupole_coupling_size_MHz": 41.1, "highest_NQR_line_MHz": 20.9}, "Ni": {"Vzz_1e21_V_per_m2": 3.05, "asymmetry": 0.08, "isotope": "61Ni", "quadrupole_coupling_size_MHz": 11.9, "highest_NQR_line_MHz": 5.97}, "Ge": {"Vzz_1e21_V_per_m2": -8.62, "asymmetry": 0.54, "isotope": "73Ge", "quadrupole_coupling_size_MHz": 40.8, "highest_NQR_line_MHz": 6.64}, "O1": {"Vzz_1e21_V_per_m2": 6.67, "asymmetry": 0.85, "isotope": "17O", "quadrupole_coupling_size_MHz": 4.13, "highest_NQR_line_MHz": 1.12}, "O2": {"Vzz_1e21_V_per_m2": -5.96, "asymmetry": 0.15, "isotope": "17O", "quadrupole_coupling_size_MHz": 3.69, "highest_NQR_line_MHz": 1.1}}}, "structure": {"cell": {"a": 5.168, "b": 2.938, "c": 5.985, "beta": 108.31}, "sites": [["Cu", "1a", 0, 0, 0], ["Cu", "1e", 0.5, 0.5, 0], ["Ni", "1f", 0, 0.5, 0.5], ["Ge", "1g", 0.5, 0, 0.5], ["O", "2m", 0.1328, 0, 0.3251], ["O", "2n", 0.4137, 0.5, 0.6767]], "relaxed_in": "r²SCAN+U (U = 2.4 eV on Ni)", "starting_structure": "a guess, made by putting other elements into another crystal's structure, and relaxing or resizing it with learned potentials"}, "ground_state": {"method": "r²SCAN+U", "program": "our DFT code", "energy_above_hull_meV_per_atom": 6, "magnetic_order": "antiferromagnetic"}, "notes_on_the_results": {"notes": ["By Löwdin's projections, Cu1's d orbitals hold 9.66 electrons, and dxy + dx²−y² − (dxz + dyz)/2 − dz² is +0.30, with z along the axis of Vzz; Cu2's d orbitals hold 9.67 electrons, and dxy + dx²−y² − (dxz + dyz)/2 − dz² is +0.28, with z along the axis of Vzz. These counts move charge from anions to cations, so they compare only between sites with like neighbours, and to about 0.03 electron. A positive imbalance makes Vzz more positive, but uneven p orbitals, which aren't counted, often outweigh it.", "Where the asymmetry is near 1, Vzz's sign and axis say little."]}, "run_times": {"this_property": ["Our DFT code, r²SCAN+U single point with electric field gradients (16 atoms, 216 k-points, spin-polarised): 23 s on 16 vCPUs (AMD EPYC).", "Our DFT code, r²SCAN+U single point (16 atoms, 216 k-points, spin-polarised): 28 s on 16 vCPUs (AMD EPYC).", "Together these used 14 vCPU-minutes."]}}